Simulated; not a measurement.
{"formula": "Sr2BiZnO5", "space_group": "Cmc2_1", "property": "orbital make-up of the electronic states", "method": {"name": "r²SCAN, with Löwdin's projections of the states", "program": "our DFT code", "known_error": "In our tests on 61 crystals, our DFT code and VASP agreed within 0.05 eV on a centre and 1 point on a share nine times in ten, but another choice of orbitals often changes a share by 10 to 60% of itself, and typically moves a centre by 0.1 eV, or by 0.3 for an early metal's d and 0.7 for a metal's p."}, "notes": ["Our DFT code projects the states on free atoms' orbitals, made orthogonal by Löwdin's method, and our own script averages over energy, so counts and shares are approximate.", "A shell's centre is the mean energy of the middle 80% of its filled states, over all its element's atoms, and its marks are the means around their 10% and 90% points. Its count includes its share of the bonds, so a formally empty shell has one too.", "What a shell has below the lowest energy that is counted, as in the 2s bands of N, O and F, is left out, so its count can be short.", "In our tests against measurement (in arXiv:1505.05245 and arXiv:2007.11150), r²SCAN put the d states of Zn and Cd 1.6 to 3.2 eV too high.", "Energies are from the Fermi level, and states are counted down to −12 eV, or −17 for Bi 6s and Zn 3d. A shell may have gaps between its marks, so its centre is a mean and needn't be a level. Weight in a distant band can pull a mark far out, and the centre too.", "Densities of states are of both spins, and are converged to about 5%, except beside narrow peaks and in dips. Those at the Fermi level are averaged over about 0.1 eV, so beside a steep edge they take in its tail.", "The rest of the states lies in shells that aren't named, such as most elements' outer s, or in no orbital, as between the atoms. Most metals' empty p shells aren't projected on, so their neighbours' counts and shares take in part of that weight.", "The empty d shell of Sr is projected on for the shares, and not for the counts.", "The d shell of Sr is wide enough to take in part of the neighbours' states, so its weight at the Fermi level can be too high.", "These states are calculated without spin–orbit coupling, which would split Bi 6p."], "caution": "The crystal's structure or ground state is in some doubt; see the notes after the results.", "values": {"filled_shells": {"Bi 6s": {"electrons_per_atom": 1.5, "centre_eV": -9.53, "lower_mark_eV": -10.9, "upper_mark_eV": -1.3}, "Bi 6p": {"electrons_per_atom": 1.3, "centre_eV": -4.99, "lower_mark_eV": -6.1, "upper_mark_eV": -3.6}, "Zn 3d": {"electrons_per_atom": 9.9, "centre_eV": -5.74, "lower_mark_eV": -6.4, "upper_mark_eV": -3.6}, "O 2p": {"electrons_per_atom": 5.2, "centre_eV": -3.0, "lower_mark_eV": -5.6, "upper_mark_eV": -1.5}}, "states_at_the_fermi_level_per_eV_per_atom": 0.2, "mean_states_per_eV_per_atom_in_ranges_from_the_fermi_level": {"−1.5 to 0 eV": 0.2, "−0.3 to 0 eV": 0.18, "0 to 0.3 eV": 0.24, "0 to 1.5 eV": 0.074}, "shares_at_the_fermi_level_percent": {"O 2p": 68, "Bi 6s": 22, "Sr 4d": 4, "Zn 3d": 1, "the rest": 4}, "states_at_the_fermi_level_per_eV_per_atom_of_its_element": {"Sr 4d": 0.032, "Bi 6s": 0.41, "Bi 6p": 0.005, "Zn 3d": 0.023, "O 2p": 0.25}}, "structure": {"cell": {"a": 3.466, "b": 14.357, "c": 10.447}, "sites": [["Sr", "4a", 0, 0.107, 0], ["Sr", "4a", 0, 0.122, 0.4001], ["Bi", "4a", 0, 0.2146, 0.6893], ["Zn", "4a", 0, 0.4851, 0.2254], ["O", "4a", 0, 0.057, 0.6553], ["O", "4a", 0, 0.2839, 0.0488], ["O", "4a", 0, 0.2952, 0.3259], ["O", "4a", 0, 0.3696, 0.6905], ["O", "4a", 0, 0.4991, 0.4091]], "relaxed_in": "r²SCAN", "starting_structure": "a calculated one from the Alexandria database"}, "ground_state": {"method": "r²SCAN", "program": "our DFT code", "energy_above_hull_meV_per_atom": 78, "magnetic_order": "none"}, "notes_on_the_results": {"notes": ["Within 1.5 eV of the Fermi level the density of states, per eV and atom and averaged over about 0.1 eV, is highest (1.12) at the lower end of that range. Within 1.5 eV of the Fermi level it is lowest (0.000) at the upper end of that range.", "The remaining notes are on the crystal's structure and ground state.", "By the formula's charges, its Bi has a partly filled s shell, so in the real crystal those ions may split into two valences and open a gap. In our tests BaBiO₃, SrBiO₃ and BiO₂ were metals with one Bi site, but had gaps in lower forms with two."]}, "run_times": {"this_property": ["Our DFT code, r²SCAN single point with density of states, 2 runs (18 atoms, 484 k-points, 2,527-point k-mesh for the density of states): 2.0 to 4.6 min each on 16 vCPUs.", "Of these, the runs added for the analysis of the shells (methods run: r²SCAN) used 74 vCPU-minutes.", "Of these, the runs added for the analysis of the Fermi level (methods run: r²SCAN) used 32 vCPU-minutes.", "A calculation may also rest on runs that weren't added for it."]}}